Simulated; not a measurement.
{"formula": "Ni3Si2", "space_group": "Pnma", "property": "orbital make-up of the electronic states", "method": {"name": "r²SCAN, with Löwdin's projections of the states", "program": "our DFT code", "known_error": "In our tests on 61 crystals, our DFT code and VASP agreed within 0.05 eV on a centre and 1 point on a share nine times in ten, but another choice of orbitals often changes a share by 10 to 60% of itself, and typically moves a centre by 0.1 eV, or by 0.3 for an early metal's d and 0.7 for a metal's p."}, "notes": ["Our DFT code projects the states on free atoms' orbitals, made orthogonal by Löwdin's method, and our own script averages over energy, so counts and shares are approximate.", "A shell's centre is the mean energy of the middle 80% of its filled states, over all its element's atoms, and its marks are the means around their 10% and 90% points. Its count includes its share of the bonds, so a formally empty shell has one too.", "Energies are from the Fermi level, and states are counted down to −12 eV, or −17 for Si 3p. A shell may have gaps between its marks, so its centre is a mean and needn't be a level. Weight in a distant band can pull a mark far out, and the centre too.", "Densities of states are of both spins, and are converged to about 5%, except beside narrow peaks and in dips. Those at the Fermi level are averaged over about 0.1 eV, so beside a steep edge they take in its tail.", "The rest of the states lies in shells that aren't named, such as most elements' outer s, or in no orbital, as between the atoms. Most metals' empty p shells aren't projected on, so their neighbours' counts and shares take in part of that weight."], "structure": {"cell": {"a": 6.433, "b": 4.818, "c": 7.437}, "sites": [["Ni", "4c", 0.0884, 0.25, 0.1304], ["Ni", "8d", 0.2489, 0.5011, 0.3797], ["Si", "4c", 0.4072, 0.25, 0.637], ["Si", "4c", 0.4385, 0.25, 0.0941]], "relaxed_in": "r²SCAN", "starting_structure": "a guess, made by putting other elements into another crystal's structure, and relaxing or resizing it with learned potentials"}, "values": {"filled_shells": {"Ni 3d": {"electrons_per_atom": 8.9, "centre_eV": -2.61, "lower_mark_eV": -4.8, "upper_mark_eV": -1.1}, "Si 3p": {"electrons_per_atom": 3.0, "centre_eV": -4.59, "lower_mark_eV": -8.1, "upper_mark_eV": -1.4}}, "states_at_the_fermi_level_per_eV_per_atom": 0.51, "mean_states_per_eV_per_atom_in_ranges_from_the_fermi_level": {"−1.5 to 0 eV": 0.82, "−0.3 to 0 eV": 0.54, "0 to 0.3 eV": 0.44, "0 to 1.5 eV": 0.32}, "shares_at_the_fermi_level_percent": {"Ni 3d": 67, "Si 3p": 25, "the rest": 8}, "states_at_the_fermi_level_per_eV_per_atom_of_its_element": {"Ni 3d": 0.57, "Si 3p": 0.32}}, "ground_state": {"method": "r²SCAN", "program": "our DFT code", "energy_above_hull_meV_per_atom": 41, "magnetic_order": "none"}, "notes_on_the_results": {"notes": ["Within 1.5 eV of the Fermi level the density of states, per eV and atom and averaged over about 0.1 eV, is highest (2.54) at the lower end of that range. Within 1.5 eV of the Fermi level it is lowest (0.25) at +0.90 eV.", "The remaining notes are on the crystal's structure and ground state.", "Another structure of this formula, one from the Materials Project in space group Cmcm, lies 38 meV per atom below the crystal."]}, "run_times": {"this_property": ["Our DFT code, r²SCAN single point with density of states (20 atoms, 240 k-points, 1,260-point k-mesh for the density of states): 83 s on 16 vCPUs (Intel Xeon)."]}}